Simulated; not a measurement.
{"material": "amorphous SiO₂/largely crystalline HfO₂ with an oxide layer of 75% C and 25% Al", "family": "dipole layers between amorphous silica and largely crystalline hafnia", "design": {"dopant": "C", "codopant": "Al", "share": 25}, "added_cations_1e14_per_cm2": {"Al": 1.81, "C": 5.44}, "method": "Learned potentials made this structure. NEP89 quenched the two films, and PET-MAD relaxed them, and then, with every mass set to 25 u, melted the middle of the stack at 5000 K, held it at 3200 K for 4.5 ps, cooled it to 1400 K in 9 ps and then to 100 K, and relaxed it. r²SCAN at 500 eV (PAW, Γ point, dipole correction) then relaxed it for up to 12 steps, towards 0.12 eV/Å. Atoms tagged 0 stayed where the potentials put them, and those tagged 2 moved as one body. The undoped stacks' and crystalline oxides' values were calculated beforehand in the DFT code, with the same PAW files. A threshold shift is the vacuum step of a blank, which is the same stack with a layer of HfO₂, less this stack's. In trials with C alone, no chain of bonds joined the silica to the hafnia in 12 of 16 cells. The shift of such a cell is that of two separate faces with the oxide between them, and not of a bonded gate stack. About half of the carbon was free CO₂.", "check_against_measurements": "This method missed its check: for six elements, differences between mean shifts were 0.32 V off, where 0.25 was allowed and predicting no change gives 0.44. That supports a large change's direction, and not its size. The other quantities are unchecked. Measured with Al alone, in other stacks: +40 mV for each 10¹⁴/cm² (Suarez-Segovia et al., IEEE Electron Device Letters), and +0.12 V for 0.56 nm of its oxide (Zheng et al., IEEE Transactions on Electron Devices, 2022). No measured shift was compared for C.", "limits": "There is no silicon channel, gate metal or fixed charge, and the layer was put at the interface by hand. The potentials have no explicit long-range electrostatics. PET-MAD's energies favour large dipoles more than r²SCAN's do, so it probably exaggerates differences between layers. The slab's free faces can set its gap. The melt's height is fixed by an assumed volume for each oxide, which the added thickness mostly repeats.", "note": "This is one small glass. Its step scatters from glass to glass by 0.6 to 1.2 V, depending on the layer, so only the mean of many is a prediction. A state's shares are as the DFT code divides it among the atoms, and another division would give other shares.", "zero_of_the_shifts": "The blank only adds HfO₂ to HfO₂, which should shift nothing, yet its vacuum step lies 0.26 ± 0.05 V from that of the stack with no layer, for an unknown cause. So the zero of these shifts is unsure by about that much, and those from the blank were mostly more negative than the measured ones.", "threshold_shift_of_all_cells_V": {"mean": -0.354, "standard_error": 0.119, "cells": 121, "mean_from_the_stack_with_no_layer": -0.088}, "r2SCAN": {"vacuum_step_hafnia_less_silica_eV": -2.408, "slab_gap_eV": 4.224, "highest_filled_state_shares": {"O": 0.96, "Si": 0.03, "Hf": 0.0, "Al": 0.01, "C": 0.0}, "lowest_empty_state_shares": {"O": 0.4, "Si": 0.0, "Hf": 0.59, "Al": 0.0, "C": 0.0}, "threshold_shift_V": 0.79, "largest_force_left_eV_per_angstrom": 2.25, "dopants": {"Al": {"effective_coordination_number": 3.98, "oxygen_bond_angstrom": 1.772, "share_of_its_oxygens_on_Si": 0.38, "share_of_its_oxygens_on_Hf": 0.25}, "C": {"effective_coordination_number": 2.38, "oxygen_bond_angstrom": 1.214, "share_of_its_oxygens_on_Si": 0.07, "share_of_its_oxygens_on_Hf": 0.36}}, "Si_O_Si_bridges": 46, "oxygens_on_one_Si": 4, "O_O_bonds": 0}, "structure_from_the_learned_potentials": {"cell_angstrom": [10.5, 10.5, 30.0], "elements": "O O O O Si O Si O O O O O Si O O Si Si Si O Si Si O O O Si O Si O O Si O O O Si O O O O O Si Si O O Si O O O O O Si Si O O O O O O Si Si O Si O O O Si Si O O Si O O Si O O Hf Hf O O O O O O O O O Hf Hf O Hf O Hf Hf Hf Hf O O Hf O Hf O O O O O O O O Hf Hf O Hf Hf Hf O O O Hf O O O O O O Hf O Hf O O O O O O Hf Hf O O O Hf O O O O Hf Hf O Al O O O C O O O O O C C O C O O Al O O O C C", "tags": "10110000110111101011100100001110110111110001000101110100000011100101001011211212112221121211122221221211121222221122222121121111121221211112221211111111111111111111111", "positions_angstrom": [[4.387, 7.61, 10.428], [8.443, 6.073, 7.872], [6.456, 5.423, 13.839], [5.154, 9.825, 11.85], [9.724, 2.888, 8.353], [2.887, 0.908, 8.058], [4.263, 3.494, 7.026], [10.034, 6.24, 5.862], [0.96, 9.316, 10.046], [1.131, 0.5, 12.128], [4.219, 4.968, 6.359], [10.148, 6.637, 10.271], [3.638, 1.746, 9.235], [5.495, 5.447, 9.108], [1.234, 5.907, 12.285], [7.697, 0.242, 5.883], [2.142, 1.789, 11.961], [8.454, 5.959, 6.239], [9.091, 2.155, 9.742], [2.471, 4.905, 12.039], [5.176, 5.793, 12.963], [3.634, 6.554, 8.22], [2.22, 6.694, 6.056], [6.769, 3.301, 10.001], [1.938, 1.7, 6.971], [7.77, 4.581, 5.648], [6.352, 8.117, 6.142], [4.83, 7.526, 5.998], [7.897, 5.605, 10.272], [5.977, 0.238, 10.779], [5.635, 5.256, 11.513], [3.028, 2.708, 6.27], [8.924, 8.823, 9.045], [9.183, 5.72, 9.304], [8.655, 2.882, 7.166], [8.268, 3.475, 12.17], [4.84, 7.415, 12.967], [3.68, 5.095, 13.144], [2.594, 1.804, 10.442], [7.921, 2.536, 10.891], [7.491, 9.409, 8.526], [9.236, 10.458, 5.439], [0.541, 7.594, 7.957], [1.242, 9.398, 11.645], [6.641, 9.567, 5.41], [3.904, 3.24, 8.618], [10.012, 4.357, 8.988], [6.689, 9.658, 9.856], [6.643, 8.289, 7.725], [4.143, 6.184, 9.676], [6.482, 4.862, 10.215], [2.741, 8.902, 12.03], [7.672, 0.173, 7.517], [0.185, 8.331, 12.282], [0.144, 10.117, 7.724], [0.609, 8.67, 5.556], [5.844, 3.1, 6.854], [0.024, 8.908, 8.805], [0.727, 7.261, 6.356], [7.322, 1.73, 5.331], [10.368, 6.737, 11.92], [1.858, 3.366, 12.266], [3.095, 5.264, 10.557], [1.306, 0.767, 5.799], [0.179, 10.134, 6.094], [4.287, 8.437, 11.818], [0.671, 2.4, 7.772], [9.137, 6.172, 12.753], [3.73, 6.478, 6.623], [7.495, 7.1, 5.597], [4.963, 1.058, 9.814], [7.357, 3.101, 6.237], [7.586, 5.201, 20.489], [2.236, 1.794, 20.771], [7.411, 7.083, 24.241], [1.156, 3.584, 20.543], [10.35, 7.151, 19.018], [8.559, 1.834, 24.669], [5.231, 3.945, 18.748], [8.885, 3.585, 22.856], [7.821, 0.067, 18.99], [10.253, 8.836, 20.99], [3.308, 5.33, 24.666], [0.911, 3.581, 22.663], [0.872, 8.833, 24.622], [1.145, 0.044, 20.546], [9.032, 1.756, 19.374], [8.56, 8.832, 24.669], [6.423, 3.54, 20.505], [6.159, 3.586, 22.656], [3.766, 8.798, 19.389], [3.647, 1.698, 19.304], [1.181, 7.08, 20.552], [7.411, 3.584, 24.242], [3.314, 8.837, 24.665], [6.118, 8.835, 24.61], [4.75, 8.836, 23.136], [10.182, 3.563, 19.127], [10.002, 8.834, 23.147], [3.314, 1.834, 24.665], [7.863, 7.152, 18.963], [3.63, 3.584, 22.848], [5.062, 7.065, 19.085], [5.237, 2.517, 13.413], [2.309, 8.808, 20.826], [3.635, 7.084, 22.856], [2.686, 3.6, 19.084], [4.75, 1.836, 23.136], [7.414, 0.082, 24.242], [0.87, 1.835, 24.624], [10.002, 1.835, 23.148], [2.164, 3.582, 24.246], [6.425, 0.065, 20.516], [5.03, 0.031, 19.076], [8.883, 7.087, 22.851], [6.114, 5.334, 24.613], [2.164, 7.084, 24.247], [6.161, 7.082, 22.654], [0.913, 7.086, 22.662], [5.049, 5.267, 21.001], [3.634, 0.086, 22.849], [2.298, 5.338, 20.868], [10.292, 0.091, 19.045], [2.168, 0.083, 24.248], [2.55, 0.004, 19.005], [6.469, 7.053, 20.494], [7.599, 3.107, 18.617], [10.254, 1.802, 21.017], [4.995, 1.94, 20.863], [0.866, 5.338, 24.614], [2.598, 7.046, 19.001], [8.556, 5.336, 24.666], [4.748, 5.333, 23.138], [3.735, 5.38, 19.441], [6.118, 1.836, 24.609], [5.026, 8.817, 20.997], [10.284, 5.39, 20.946], [9.157, 5.485, 19.161], [7.541, 8.828, 20.802], [8.887, 0.084, 22.856], [0.912, 0.083, 22.667], [6.162, 0.083, 22.656], [8.992, 8.86, 19.358], [9.998, 5.337, 23.142], [9.267, 5.244, 17.054], [8.078, 4.879, 13.287], [3.338, 1.348, 13.032], [3.956, 8.744, 16.966], [7.149, 4.873, 16.513], [8.408, 4.917, 16.167], [3.867, 1.688, 15.078], [3.821, 1.823, 17.207], [8.776, 4.626, 14.99], [0.565, 8.402, 15.652], [1.342, 3.511, 16.082], [4.702, 9.167, 16.173], [4.484, 2.084, 16.192], [7.146, 1.175, 11.393], [10.137, 8.613, 16.29], [9.194, 8.842, 16.942], [5.626, 2.634, 16.175], [6.397, 3.628, 17.462], [10.03, 2.134, 16.527], [5.429, 9.594, 15.396], [7.571, 1.847, 20.821], [0.432, 2.838, 16.297], [4.261, 1.94, 13.744]]}, "structure_after_r2SCAN": {"cell_angstrom": [10.5, 10.5, 30.0], "elements": "O O O O Si O Si O O O O O Si O O Si Si Si O Si Si O O O Si O Si O O Si O O O Si O O O O O Si Si O O Si O O O O O Si Si O O O O O O Si Si O Si O O O Si Si O O Si O O Si O O Hf Hf O O O O O O O O O Hf Hf O Hf O Hf Hf Hf Hf O O Hf O Hf O O O O O O O O Hf Hf O Hf Hf Hf O O O Hf O O O O O O Hf O Hf O O O O O O Hf Hf O O O Hf O O O O Hf Hf O Al O O O C O O O O O C C O C O O Al O O O C C", "tags": "10110000110111101011100100001110110111110001000101110100000011100101001011211212112221121211122221221211121222221122222121121111121221211112221211111111111111111111111", "positions_angstrom": [[4.426, 7.582, 10.44], [8.443, 6.073, 7.872], [6.543, 5.389, 13.864], [5.228, 9.767, 11.891], [9.724, 2.888, 8.353], [2.887, 0.908, 8.058], [4.263, 3.494, 7.026], [10.034, 6.24, 5.862], [0.967, 9.298, 10.053], [1.172, 0.474, 12.139], [4.219, 4.968, 6.359], [10.17, 6.618, 10.284], [3.589, 1.763, 9.245], [5.503, 5.448, 9.132], [1.29, 5.884, 12.29], [7.697, 0.242, 5.883], [2.155, 1.784, 11.923], [8.454, 5.959, 6.239], [9.108, 2.11, 9.709], [2.527, 4.877, 12.076], [5.247, 5.733, 12.979], [3.634, 6.554, 8.22], [2.22, 6.694, 6.056], [6.801, 3.29, 9.912], [1.938, 1.7, 6.971], [7.77, 4.581, 5.648], [6.352, 8.117, 6.142], [4.83, 7.526, 5.998], [7.908, 5.615, 10.274], [5.954, 0.229, 10.79], [5.712, 5.138, 11.556], [3.028, 2.708, 6.27], [8.922, 8.832, 9.072], [9.191, 5.723, 9.301], [8.655, 2.882, 7.166], [8.3, 3.45, 12.067], [4.897, 7.358, 12.967], [3.741, 5.066, 13.172], [2.439, 1.878, 10.361], [7.926, 2.505, 10.816], [7.491, 9.409, 8.526], [9.236, 10.458, 5.439], [0.541, 7.594, 7.957], [1.283, 9.373, 11.645], [6.641, 9.567, 5.41], [3.904, 3.24, 8.618], [10.012, 4.357, 8.988], [6.64, 9.688, 9.816], [6.643, 8.289, 7.725], [4.145, 6.175, 9.67], [6.51, 4.84, 10.202], [2.789, 8.881, 12.017], [7.672, 0.173, 7.517], [0.244, 8.298, 12.301], [0.144, 10.117, 7.724], [0.609, 8.67, 5.556], [5.844, 3.1, 6.854], [0.024, 8.908, 8.805], [0.727, 7.261, 6.356], [7.322, 1.73, 5.331], [10.419, 6.706, 11.925], [1.916, 3.341, 12.334], [3.146, 5.236, 10.589], [1.306, 0.767, 5.799], [0.179, 10.134, 6.094], [4.336, 8.395, 11.833], [0.671, 2.4, 7.772], [9.199, 6.138, 12.78], [3.73, 6.478, 6.623], [7.495, 7.1, 5.597], [4.854, 1.067, 9.944], [7.357, 3.101, 6.237], [8.03, 3.656, 20.223], [2.704, 0.238, 20.438], [7.874, 5.523, 23.913], [1.62, 2.023, 20.207], [10.788, 5.574, 18.716], [9.022, 0.274, 24.341], [5.673, 2.39, 18.463], [9.348, 2.025, 22.528], [8.275, -1.482, 18.655], [10.714, 7.278, 20.662], [3.771, 3.77, 24.339], [1.374, 2.021, 22.335], [1.335, 7.273, 24.294], [1.606, -1.51, 20.208], [9.492, 0.207, 19.014], [9.023, 7.272, 24.341], [6.876, 1.999, 20.193], [6.622, 2.026, 22.329], [4.219, 7.24, 19.053], [4.113, 0.142, 18.974], [1.633, 5.53, 20.219], [7.874, 2.024, 23.915], [3.777, 7.277, 24.338], [6.581, 7.275, 24.282], [5.213, 7.276, 22.808], [10.657, 2.019, 18.788], [10.465, 7.274, 22.819], [3.776, 0.274, 24.337], [8.305, 5.586, 18.666], [4.093, 2.024, 22.52], [5.51, 5.504, 18.767], [5.282, 2.431, 13.594], [2.769, 7.257, 20.494], [4.098, 5.524, 22.528], [3.139, 2.041, 18.745], [5.213, 0.276, 22.808], [7.877, -1.478, 23.914], [1.332, 0.275, 24.296], [10.465, 0.275, 22.82], [2.627, 2.022, 23.918], [6.891, -1.48, 20.185], [5.493, -1.518, 18.758], [9.346, 5.527, 22.523], [6.576, 3.775, 24.285], [2.627, 5.524, 23.919], [6.624, 5.522, 22.327], [1.376, 5.527, 22.334], [5.49, 3.716, 20.684], [4.096, -1.474, 22.521], [2.751, 3.783, 20.537], [10.749, -1.472, 18.718], [2.631, -1.477, 23.92], [3.012, -1.543, 18.668], [6.914, 5.508, 20.177], [8.086, 1.672, 18.301], [10.71, 0.248, 20.67], [5.454, 0.385, 20.542], [1.329, 3.778, 24.286], [3.044, 5.501, 18.673], [9.019, 3.776, 24.338], [5.21, 3.773, 22.81], [4.178, 3.833, 19.123], [6.581, 0.277, 24.282], [5.487, 7.259, 20.666], [10.742, 3.817, 20.636], [9.581, 3.906, 18.888], [8.001, 7.286, 20.475], [9.349, -1.476, 22.529], [1.375, -1.477, 22.339], [6.624, -1.477, 22.328], [9.446, 7.298, 19.025], [10.461, 3.777, 22.814], [9.596, 3.814, 16.779], [8.126, 4.811, 13.196], [3.476, 1.303, 12.798], [4.587, 7.302, 16.646], [7.449, 3.554, 16.245], [8.678, 3.877, 15.89], [4.188, 0.737, 14.767], [4.326, 0.25, 16.856], [8.964, 4.193, 14.693], [1.075, 6.536, 15.448], [1.18, 1.514, 15.571], [5.387, 7.955, 16.09], [4.903, 0.775, 15.889], [7.127, 1.18, 11.369], [10.637, 6.85, 16.033], [9.675, 7.191, 16.618], [6.072, 1.262, 15.9], [6.854, 2.202, 17.179], [9.962, 0.331, 16.528], [6.158, 8.583, 15.528], [8.032, 0.307, 20.461], [0.331, 0.937, 16.044], [4.404, 1.619, 13.645]]}, "run_times": ["melt and quench of 2 cells with the learned potential PET-MAD, 64 runs (167 atoms): 2,160 to 5,905 s each on 4 vCPUs (AMD EPYC, Intel Xeon).", "r²SCAN relaxation, 125 runs (167 atoms): 148 to 845 s each on 16 vCPUs (AMD EPYC, Intel Xeon).", "HSE06 single point, 4 runs (167 atoms): 375 to 515 s each on 16 vCPUs (AMD EPYC)."]}